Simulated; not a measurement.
{"formula": "Rb4CePu3S8", "space_group": "R-3m", "property": "orbital make-up of the electronic states", "method": {"name": "r²SCAN+rVV10, with Löwdin's projections of the states", "program": "our DFT code", "known_error": "In our tests on 61 crystals, our DFT code and VASP agreed within 0.05 eV on a centre and 1 point on a share nine times in ten, but another choice of orbitals often changes a share by 10 to 60% of itself, and typically moves a centre by 0.1 eV, or by 0.3 for an early metal's d and 0.7 for a metal's p."}, "notes": ["Our DFT code projects the states on free atoms' orbitals, made orthogonal by Löwdin's method, and our own script averages over energy, so counts and shares are approximate.", "A shell's centre is the mean energy of the middle 80% of its filled states, over all its element's atoms, and its marks are the means around their 10% and 90% points. Its count includes its share of the bonds, so a formally empty shell has one too.", "Energies are from the valence-band top, and states are counted down to −12 eV, or −17 for Rb 4p, Ce 5d, Pu 6d and S 3p. A shell may have gaps between its marks, so its centre is a mean and needn't be a level. Weight in a distant band can pull a mark far out, and the centre too.", "In reality the 5f states of Pu are much changed by spin–orbit coupling and by correlation, which are left out, so their figures are only a rough guide.", "The shares of the highest filled and the lowest empty state are means over any states that are degenerate with them. Those within 0.3 eV can differ, since a flatter band nearby can outweigh that state.", "The rest of the states lies in shells that aren't named, such as most elements' outer s, or in no orbital, as between the atoms. Most metals' empty p shells aren't projected on, so their neighbours' counts and shares take in part of that weight.", "The d shells of Ce and Pu are wide enough to take in part of the neighbours' states, so their weight in the filled states can be too high.", "These states are calculated without spin–orbit coupling, which would split Ce 4f and Rb 4p.", "The remaining notes are on the crystal's structure and ground state.", "r²SCAN leaves the 4f electron of trivalent Ce at the Fermi level, which can make an insulator a metal. A partly filled 4f shell has several states in r²SCAN, and a calculation can end in one that is up to 0.1 eV per atom above the lowest.", "A partly filled 5f shell has several states in r²SCAN, and a calculation can end in one that is up to 0.1 eV per atom above the lowest, with another gap and another ranking of the magnetic orders.", "r²SCAN puts the filled 5f levels of plutonium too high and the empty ones too low, so the real gap may be much wider than r²SCAN's.", "r²SCAN+rVV10 can choose the wrong magnetic order, or give one to a crystal that really has none."], "caution": "The crystal's structure or ground state is in some doubt; see the notes after the results.", "values": {"filled_shells": {"Rb 4p": {"electrons_per_atom": 6.0, "centre_eV": -11.91, "lower_mark_eV": -12.5, "upper_mark_eV": -11.7}, "Ce 5d": {"electrons_per_atom": 1.7, "centre_eV": null, "lower_mark_eV": null, "upper_mark_eV": -2.6}, "Ce 4f": {"electrons_per_atom": 1.2, "centre_eV": -0.31, "lower_mark_eV": -2.6, "upper_mark_eV": 0.0}, "Pu 6d": {"electrons_per_atom": 2.0, "centre_eV": null, "lower_mark_eV": null, "upper_mark_eV": -2.9}, "Pu 5f": {"electrons_per_atom": 5.3, "centre_eV": -1.08, "lower_mark_eV": -2.6, "upper_mark_eV": -0.6}, "S 3p": {"electrons_per_atom": 4.8, "centre_eV": -3.17, "lower_mark_eV": -4.1, "upper_mark_eV": -2.4}}, "shares_within_0.3_eV_of_the_valence_band_top_percent": {"Ce 4f": 95, "Pu 5f": 3, "Pu 6d": 1, "the rest": 1}, "shares_within_0.3_eV_of_the_conduction_band_bottom_percent": {"Pu 5f": 86, "S 3p": 5, "Pu 6d": 4, "Ce 4f": 2, "Ce 5d": 1, "the rest": 2}, "shares_of_the_highest_filled_state_percent": {"Ce 4f": 98, "Pu 5f": 2}, "shares_of_the_lowest_empty_state_percent": {"Pu 5f": 91, "Pu 6d": 5, "Ce 5d": 2, "S 3p": 1, "the rest": 1}, "other_spins_edge_below_the_valence_band_top_eV": 2.18, "other_spins_edge_above_the_conduction_band_bottom_eV": 0.77, "top_and_bottom_have_opposite_spins": false}, "structure": {"cell": {"a": 8.364, "c": 22.714}, "sites": [["Rb", "3a", 0, 0, 0], ["Rb", "9e", 0.5, 0, 0], ["Ce", "3b", 0, 0, 0.5], ["Pu", "9d", 0.5, 0, 0.5], ["S", "6c", 0, 0, 0.2311], ["S", "18h", 0.1652, 0.8348, 0.1011]], "relaxed_in": "r²SCAN+rVV10", "starting_structure": "a calculated one from the Alexandria database"}, "ground_state": {"method": "r²SCAN+rVV10", "program": "our DFT code", "energy_above_hull_meV_per_atom": 0, "magnetic_order": "ferromagnetic", "kind_of_order_is_decided_in_this_method": false}, "notes_on_the_results": {"notes": ["Part of Ce 5d lies far down, among the s bands, which pull its lower mark down to −12.8 eV, and can pull its centre too, which comes out at −4.42 eV, so neither is given as a value.", "Part of Pu 6d lies far down, among the s bands, which pull its lower mark down to −13.0 eV, and can pull its centre too, which comes out at −5.27 eV, so neither is given as a value.", "The highest energy at which Rb 4p holds most of the states is −11.40 eV, and the next band begins 6.50 eV above that.", "The remaining notes are on the crystal's structure and ground state.", "The ground state's moments on plutonium are the spins alone, without the orbital moments that spin–orbit coupling brings. The real moments on plutonium, and their order, may be quite different, or they may vanish.", "The magnetic order is undecided, since the lowest states are too close to rank with confidence.", "The magnetic order is in doubt, since the runs that ranked the orders may have filled the orbitals differently.", "An earlier run with moments ended about 19 meV per atom below the ground state that is given, in a state of the electrons that the final runs didn't find again. So the crystal's energy is probably too high by about that, and the differences between its magnetic orders are in doubt."]}, "run_times": {"this_property": ["Our DFT code, r²SCAN+rVV10 single point with density of states (16 atoms, 5×5×5 k-mesh, 8×8×8 k-mesh for the density of states, spin-polarised): 74 s on 16 vCPUs (AMD EPYC)."]}}